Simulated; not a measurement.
{"formula": "C9H17NO3", "space_group": "P-1", "property": "band gap", "method": {"name": "HSE06, without phonons or spin–orbit coupling, but for the values that name the coupling", "program": "dft", "known_error": "In our tests on crystals of molecules or rare-gas atoms, HSE06's gap was 2 to 4.6 eV narrower than our G₀W₀'s and 3.8 narrower than one measured band gap, though 0.3 above one edge of absorption."}, "notes": ["Coordinates of k are in the reciprocal axes of the conventional cell."], "structure": {"cell": {"a": 6.19, "b": 8.719, "c": 9.526, "alpha": 66.33, "beta": 88.86, "gamma": 77.05}, "sites": [["C", "2i", 0.0151, 0.2429, 0.1734], ["C", "2i", 0.049, 0.0479, 0.2535], ["C", "2i", 0.2181, 0.6677, 0.9069], ["C", "2i", 0.2616, 0.6967, 0.0498], ["C", "2i", 0.2835, 0.9552, 0.328], ["C", "2i", 0.3002, 0.3069, 0.6212], ["C", "2i", 0.3043, 0.7698, 0.4403], ["C", "2i", 0.3769, 0.1613, 0.7759], ["C", "2i", 0.4554, 0.3083, 0.4941], ["H", "2i", -0.0238, 0.7055, 0.1473], ["H", "2i", 0.0069, -0.0047, 0.1736], ["H", "2i", 0.0664, 0.9797, 0.6555], ["H", "2i", 0.0834, 0.4165, 0.2382], ["H", "2i", 0.1366, 0.2744, 0.0864], ["H", "2i", 0.133, 0.3025, 0.5901], ["H", "2i", 0.1929, 0.7656, 0.5314], ["H", "2i", 0.2384, 0.8344, 0.0221], ["H", "2i", 0.2413, 0.529, 0.9395], ["H", "2i", 0.2518, 0.6996, 0.379], ["H", "2i", 0.2775, 0.4249, 0.6409], ["H", "2i", 0.3415, 0.7108, 0.8246], ["H", "2i", 0.3314, 0.0264, 0.39], ["H", "2i", 0.4077, 0.2344, 0.4355], ["H", "2i", 0.3871, 0.0442, 0.097], ["H", "2i", 0.4339, 0.6344, 0.0966], ["H", "2i", 0.4318, 0.4397, 0.4068], ["O", "2i", 0.0551, 0.3008, 0.2881], ["O", "2i", 0.1241, 0.6244, 0.1689], ["O", "2i", 0.2674, 0.1549, 0.89], ["N", "2i", 0.4384, 0.9586, 0.2081]], "relaxed_in": "r²SCAN+rVV10", "starting_structure": "a measured one from the Crystallography Open Database"}, "values": {"band_gap_eV": 6.23, "gap_type": "indirect, but nearly direct", "valence_top_at": "zone-boundary point k = (0, 0, 0.5)", "conduction_bottom_at": "zone-boundary point k = (0.5, 0.5, 0)", "least_direct_gap_eV": 6.26, "least_direct_gap_at": "zone-boundary point k = (0.5, 0.5, 0)", "band_gap_with_spin_orbit_eV": 6.23}, "ground_state": {"method": "r²SCAN+rVV10", "program": "dft", "energy_above_hull_meV_per_atom": 104, "band_gap_eV": 4.96, "magnetic_order": "none"}, "notes_on_the_results": {"notes": ["Spin–orbit coupling doesn't change the gap in r²SCAN on this structure, and so is taken not to change HSE06's."]}, "run_times": {"this_property": ["HSE06 single point with band energies (60 atoms, 12 k-points, bands at 8 k-points): 22 s on 16 vCPUs (AMD EPYC).", "r²SCAN single point, 2 runs (60 atoms): 6 s (24 k-points) and 14 s (96 k-points) on 16 vCPUs (AMD EPYC).", "r²SCAN single point with band energies, 2 runs (60 atoms, 24 k-points): 17 s (bands at 75 k-points) and 22 s (bands at 117 k-points) on 16 vCPUs (AMD EPYC).", "r²SCAN+SOC single point with band energies (60 atoms, 24 k-points, with a search for the band edges over many further k-points): 22 s on 16 vCPUs (AMD EPYC).", "Together these used 27 vCPU-minutes.", "Of these, the runs added for a study of the band edges with spin–orbit coupling (methods run: r²SCAN, r²SCAN+SOC) used 22 vCPU-minutes.", "A calculation may also rest on runs that weren't added for it."]}}